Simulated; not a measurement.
{"formula": "Ni3InSn5", "space_group": "P6/mmm", "property": "plasma frequency and Fermi velocity", "method": {"name": "r²SCAN", "program": "The DFT code and BoltzTraP2 26.3.1", "known_error": "In our tests on 28 metals, its plasma frequencies missed the measured ones by 13% in the median and were mostly too high, most of all in the magnets Fe and FeSn, at 1.7 and 2.6 times the measured."}, "notes": ["BoltzTraP2 interpolated the bands from 585 irreducible k-points. The sums over the Fermi surface are at 300 K, without spin–orbit coupling. The plasma frequency is Drude's, unscreened. All electrons are taken to have one mean free path λ, which isn't calculated. Correlations that make electrons heavier are left out.", "The remaining notes are on the crystal's structure and ground state.", "r²SCAN puts grey tin, the reference for Sn, about 0.1 eV per atom too far below white tin, the metal (against the real difference in Mehl et al., arXiv:2010.07168). So a metal's formation energy can be about 0.1 eV too high for each Sn atom, as our fit to measured intermetallics also finds, with a wide scatter. That changes its energy above the hull only where elemental Sn is a competing phase."], "structure": {"cell": {"a": 5.186, "c": 7.989}, "sites": [["Ni", "3f", 0.5, 0, 0], ["In", "1b", 0, 0, 0.5], ["Sn", "1a", 0, 0, 0], ["Sn", "4h", "1/3", "2/3", 0.2797]], "relaxed_in": "r²SCAN", "starting_structure": "a calculated one from the Open Quantum Materials Database"}, "values": {"plasma_frequency_eV": 5.4, "rms_fermi_velocity_1e5_m_per_s": 6.13, "resistivity_times_mean_free_path_1e-16_ohm_m2": 11.2, "lowest_plasma_frequency_eV": 4.92, "highest_plasma_frequency_eV": 6.24, "resistivity_times_mean_free_path_along_best_axis_1e-16_ohm_m2": 8.76, "resistivity_times_mean_free_path_along_worst_axis_1e-16_ohm_m2": 13.1}, "ground_state": {"method": "r²SCAN", "program": "dft", "energy_above_hull_meV_per_atom": 124, "magnetic_order": "none"}, "notes_on_the_results": {"notes": ["The plasma frequency is 4.92 eV in the ab plane and 6.24 along c, with a root mean square of 5.40. On their own k-mesh, these sums have 0.61 states per eV and atom at the Fermi level.", "The resistivity times λ is 13.1 × 10⁻¹⁶ Ω m² in the ab plane and 8.76 along c, with a harmonic mean of 11.2."]}, "run_times": {"this_property": ["r²SCAN single point with band energies, 2 runs (9 atoms, 320 k-points): 22 s (bands at 48 k-points) and 32 s (bands at 105 k-points) on 4 vCPUs (Intel Xeon).", "r²SCAN single point with band energies, 5 runs (9 atoms, 320 k-points): from 15 s to 23 s (both of those: bands at 320 k-points) on 16 vCPUs (Intel Xeon), summing to 96 s.", "BoltzTraP2, band interpolation and Boltzmann transport, 4 runs (9 atoms, 8 bands): from 15 s (585 irreducible k-points) to 19 s (259 irreducible k-points) on 4 vCPUs (Intel Xeon), summing to 69 s.", "Together these used 34 vCPU-minutes."]}}